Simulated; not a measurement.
{"what": "The passage of one Sc atom through monolayer h-BN with a four-atom hole (one N and its three neighbours) whose 6 rim atoms are replaced by O.", "series": ["Metals through monolayer h-BN with a four-atom hole (one N and its three neighbours) whose 6 rim atoms are replaced by O (the metal changes)", "Sc through openings in monolayer h-BN (the opening changes)"], "method": "Plane-wave PAW DFT in our DFT code, with a smooth cutoff about 540 eV, Gaussian smearing of 0.01 eV, a dipole correction and a search for lower electronic states at each minimum and top. Structures, and every value that names no other method, are from r²SCAN+rVV10 on Γ alone, at its own lattice constant. The values of HSE06+rVV10, rev-vdW-DF2, RPBE are single points at those structures, and not their own minima or saddles. HSE06's rVV10 has our DFT code's own fitted damping. RPBE has no dispersion. The periodic cell is neutral, with one guest, and the sheet free-standing, with no substrate, metal film or field. Energies are static, with no zero-point or thermal terms, and with collinear spin and no spin–orbit coupling.", "search": "The learned potential PET-MAD-S 1.6 proposed the structures: it dropped the atom on up to ten spots of each face (or of one, where they're alike) and put it at 16 random places in the sheet, all within 3.1 Å of the defect's middle. The minima and tops given here were then relaxed in r²SCAN+rVV10, with every atom free and the cell fixed, the tops by a climbing elastic band. The atom was also dropped into the widest channel in r²SCAN+rVV10 itself. The path is the lowest over all those hops, which may be joined through copies by symmetry. Hops that looked far lower than the highest weren't climbed. No path was tried on which the atom stays behind in place of one of the sheet's, so a lower route may exist.", "lab_check": "The barriers are unchecked, as we found no measured one for a metal's passage through a known opening. Against related measurements, mostly on supported sheets or bulk crystals, r²SCAN+rVV10 missed two of our marks. Taking a top under the free atom's energy plus 0.3 eV as passable, it gave 4 of 5 reported outcomes (3 of them inferred with DFT's help), but not the only one that was blocked, Au at bilayer silica. For K on graphene it gave a binding 46% (0.46 eV) stronger, and a height just over 7% lower, than those on graphite, against marks of 25% and 7%. It met our marks on 6 bond lengths in graphene's holes (1.2% off on average; 4 are EXAFS fits of N-doped carbon powders) and on adatoms' sites and magnetism (5 of 6 right, but not Co's site).", "known_errors": "The search can miss a lower path or minimum. A second one, with other random starts and twice the effort, moved 5 of 58 random cases' barriers by over 0.1 eV: one down by 0.4 eV (53%), and four up by 8 to 14%. Another learned potential led DFT to a barrier over 0.1 eV lower in 2 of 27 (by 4 to 5%), and to such a deeper minimum in 1 of 28 (by 7% of its binding). Cells about twice as large moved 10 barriers by 0.05 eV on average (1.5% of their mean, but 45% of the smallest), and their binding energies by up to 7%, though the cases that depend most on the k-mesh weren't among them. In 4 cases VASP, on the same structures, differed by up to 0.02 eV in the barrier (at most 8%) and up to 0.13 eV in the binding energy (29% of that one).", "definitions": "A minimum counts if the guest has pulled none of the sheet's atoms from its place and lies within 3.9 Å of the defect's axis, or else only where no other was found. A landing is the lowest such one that an atom dropped from that side relaxed into, which can lie within the sheet, or at which the proposed paths stopped at over 0.5 Å from the middle on that side, if the way from there has the same top. A barrier is the path's top over that landing, so it leaves out the energy to get away again afterwards. The binding energy is the free atom's and the empty sheet's, less that of the deepest minimum that counts, which needn't lie on the path. A height is over the sheet's middle plane, as that lies about the atom. The solid metal is hcp Sc.", "empty_sheet": {"cell": "B33O6N29", "unstrained_lattice_constant_A": 2.499, "faces_are_alike": true, "widest_straight_channel_radius_to_the_nuclei_A": 2.56, "buckling_A": 0.01, "cell_moment_muB": {"r²SCAN+rVV10": 0.0, "HSE06+rVV10": 0.0, "rev-vdW-DF2": 0.0, "RPBE": 0.0}, "highest_filled_and_lowest_empty_level_from_the_upper_vacuum_eV": {"r²SCAN+rVV10": [-6.24, -0.85], "HSE06+rVV10": [-6.8, -1.04]}, "about": "This is the lowest form that was found from starts near the plain cut. One whose atoms have hopped to other sites could be lower.", "largest_move_as_the_opening_relaxed_A": 0.1}, "free_atom_moment_muB": {"r²SCAN+rVV10": 1.0, "HSE06+rVV10": 1.0, "rev-vdW-DF2": 1.0, "RPBE": 1.0}, "outcome": "In r²SCAN+rVV10 the opening holds the atom 0.9 eV more tightly than the perfect sheet does, so getting away costs more than passing.", "energies": {"barrier_from_above_eV": {"r²SCAN+rVV10": 0.24, "HSE06+rVV10": 0.13, "rev-vdW-DF2": 0.15, "RPBE": 0.37}, "binding_energy_eV": {"r²SCAN+rVV10": 1.59, "HSE06+rVV10": 1.14, "rev-vdW-DF2": 1.65, "RPBE": 0.94}, "top_over_the_free_atom_eV": {"r²SCAN+rVV10": -1.35, "HSE06+rVV10": -1.01, "rev-vdW-DF2": -1.5, "RPBE": -0.57}, "deepest_minimum_over_the_solid_metal_eV": {"r²SCAN+rVV10": 2.61}, "top_over_the_solid_metal_eV": {"r²SCAN+rVV10": 2.85}, "deepest_minimum_over_an_adatom_on_the_perfect_sheet_eV": {"r²SCAN+rVV10": -0.94, "HSE06+rVV10": -0.86, "rev-vdW-DF2": -1.11, "RPBE": -1.01}, "top_over_an_adatom_on_the_perfect_sheet_eV": {"r²SCAN+rVV10": -0.7, "HSE06+rVV10": -0.73, "rev-vdW-DF2": -0.96, "RPBE": -0.64}}, "agreement": {"barrier_from_above": "The 4 functionals span 0.24 eV (100% of r²SCAN+rVV10's value), and agree on the sign.", "binding_energy": "The 4 functionals span 0.71 eV (45% of r²SCAN+rVV10's value), and agree on the sign.", "top_over_the_free_atom": "The 4 functionals span 0.93 eV (69% of r²SCAN+rVV10's value), and agree on the sign."}, "landing_from_above": {"height_A": 0.25, "nearest_neighbours_A": {"O": [2.18, 2.18], "B": [2.24]}, "guest_hirshfeld_moment_muB": 0.92, "guest_bader_charge_e": 1.18, "largest_move_of_a_sheet_atom_A": 0.45, "cell_moment_muB": {"r²SCAN+rVV10": 1.0, "HSE06+rVV10": 1.0, "rev-vdW-DF2": 1.0, "RPBE": 1.0}, "highest_filled_and_lowest_empty_level_from_the_upper_vacuum_eV": {"r²SCAN+rVV10": [-2.51, -1.29], "HSE06+rVV10": [-2.92, -1.43]}}, "top_of_the_path": {"height_A": 0.01, "nearest_neighbours_A": {"O": [2.33, 2.33, 2.53, 2.54], "B": [2.71]}, "guest_hirshfeld_moment_muB": 1.24, "guest_bader_charge_e": 0.82, "largest_move_of_a_sheet_atom_A": 0.13, "cell_moment_muB": {"r²SCAN+rVV10": 1.0, "HSE06+rVV10": 1.0, "rev-vdW-DF2": 1.0, "RPBE": 1.0}, "highest_filled_and_lowest_empty_level_from_the_upper_vacuum_eV": {"r²SCAN+rVV10": [-1.93, -1.35], "HSE06+rVV10": [-2.05, -1.4]}, "energy_of_bending_the_sheet_alone_eV": 0.41}, "path": {"about": "From above to below, in r²SCAN+rVV10. Energies count from the landing from above, and the images' include the smearing's entropy.", "steps": [{"minimum_eV": 0.0, "height_A": 0.25, "nearest_neighbours_A": {"O": [2.18, 2.18], "B": [2.24]}}, {"hop": "climbed", "top_eV": 0.24, "images_height_A": [0.25, -0.01, 0.01, -0.15, -0.25], "images_eV": [0.0, 0.23, 0.24, 0.06, 0.0], "images_cell_moment_muB": [1.0, 1.0, 1.0, 1.0, 1.0]}, {"minimum_eV": 0.0, "height_A": -0.25, "nearest_neighbours_A": {"O": [2.18, 2.18], "B": [2.24]}}], "crosses_this_far_from_the_axis_A": 0.2}, "structures": {"about": "Cartesian positions in Å, from r²SCAN+rVV10, of the guest and of 24 of the sheet's atoms about its way.", "cell": [[14.996, 0.0, 0.0], [-7.498, 12.987, 0.0], [0.0, 0.0, 14.0]], "empty": ["B -2.44 2.88 0.00", "O -1.20 2.26 0.00", "B 1.28 -3.55 0.00", "N 2.50 -4.32 0.00", "O 1.35 -2.17 0.00", "O 2.56 -0.09 0.00", "B 0.00 2.93 0.00", "O 1.20 2.26 0.00", "N 0.00 4.36 0.00", "B 2.53 -1.46 0.00", "N 3.78 -2.18 0.00", "B 3.71 0.67 0.00", "B 2.44 2.88 0.00", "N 3.68 2.13 0.00", "N -4.99 -0.01 0.00", "N -2.50 -4.32 0.00", "N -3.78 -2.18 0.00", "B -3.71 0.67 0.00", "O -2.56 -0.09 0.00", "N -3.68 2.13 0.00", "B -1.28 -3.55 0.00", "N 0.00 -4.25 0.00", "B -2.53 -1.46 0.00", "O -1.35 -2.17 0.00"], "landing_from_above": ["Sc -0.52 -0.30 0.18", "B -2.45 2.87 -0.09", "O -1.19 2.22 -0.02", "B 1.26 -3.56 -0.08", "N 2.49 -4.31 -0.05", "O 1.33 -2.14 -0.01", "O 2.54 -0.09 0.05", "B 0.00 2.94 0.02", "O 1.19 2.24 0.05", "N 0.00 4.36 0.03", "B 2.55 -1.47 0.03", "N 3.77 -2.18 0.03", "B 3.72 0.67 0.05", "B 2.44 2.88 0.05", "N 3.68 2.13 0.04", "N -4.99 -0.01 0.02", "N -2.50 -4.32 0.02", "N -3.75 -2.17 0.28", "B -3.73 0.67 -0.21", "O -2.60 -0.08 -0.44", "N -3.69 2.13 -0.17", "B -1.29 -3.56 -0.21", "N 0.00 -4.26 -0.17", "B -2.46 -1.42 0.28", "O -1.37 -2.21 -0.44"], "top_of_the_path": ["Sc -0.21 -0.12 0.03", "B -2.44 2.87 0.04", "O -1.18 2.22 0.03", "B 1.26 -3.55 0.04", "N 2.49 -4.31 0.03", "O 1.34 -2.13 0.03", "O 2.54 -0.09 -0.01", "B 0.01 2.95 0.01", "O 1.19 2.24 0.00", "N 0.00 4.36 0.00", "B 2.56 -1.46 0.01", "N 3.78 -2.18 0.00", "B 3.72 0.68 -0.01", "B 2.44 2.88 -0.01", "N 3.68 2.13 0.00", "N -4.99 -0.01 -0.02", "N -2.50 -4.32 -0.02", "N -3.78 -2.18 -0.11", "B -3.72 0.67 0.07", "O -2.54 -0.09 0.11", "N -3.68 2.13 0.06", "B -1.28 -3.56 0.07", "N 0.00 -4.25 0.06", "B -2.55 -1.47 -0.13", "O -1.35 -2.16 0.11"]}, "run_times": ["relaxation with r²SCAN+rVV10 in our DFT code (2 atoms): 4 s on 8 vCPUs (AMD EPYC).", "starting structures, relaxed by the learned potential PET-MAD-S 1.6 (68 atoms): 58 s on 4 vCPUs (AMD EPYC).", "r²SCAN+rVV10 relaxations in our DFT code, with searches for lower electronic states, 8 runs (68 to 69 atoms): 30 to 830 s each on 16 vCPUs (AMD EPYC, Intel Xeon).", "a search for resting places and paths, by the learned potential PET-MAD-S 1.6 (69 atoms): 154 s on 8 vCPUs (AMD EPYC).", "r²SCAN+rVV10 climbing elastic band in our DFT code, with a search for lower electronic states at its top (69 atoms): 1,565 s on 16 vCPUs (Intel Xeon).", "single points in our DFT code, with searches for lower electronic states, by r²SCAN+rVV10, rev-vdW-DF2, RPBE, 4 runs (1 to 69 atoms): 47 to 281 s each on 16 vCPUs (AMD EPYC, Intel Xeon).", "HSE06+rVV10 single point in our DFT code, started from r²SCAN+rVV10's, with searches for lower electronic states, 3 runs (68 to 69 atoms): 20 to 25 s each on one H100.", "single points in our DFT code, with searches for lower electronic states, by r²SCAN+rVV10 (68 atoms): 19 s on 16 vCPUs (AMD EPYC).", "HSE06+rVV10 single point in our DFT code, started from r²SCAN+rVV10's, with searches for lower electronic states (1 atoms): 16 s on one H200.", "r²SCAN+rVV10 relaxation of the solid metal in our DFT code (2 atoms): 23 s on 8 vCPUs (AMD EPYC)."]}